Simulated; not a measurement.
{"formula": "Be2GeSiAs4", "space_group": "I-4", "property": "vacancy", "of": {"defect": "As vacancy", "charge": 0}, "method": {"name": "r²SCAN supercell, relaxed in a fixed cell", "program": "dft", "known_error": "In 25 pure metals the vacancy's energy was 0.3 eV from the measured one on average and up to 1.1 eV off, and five vacancies other than O's in compounds with a gap were 0.2 to 1.1 eV too low; no alloy or metallic compound was checked, and of magnetic compounds only two oxides, whose O vacancies were 0.3 and 0.9 eV too high."}, "notes": ["It is in a supercell of 64 atoms that repeats every 10.7 Å.", "In the compound the chemical potential of As is at most its element's, and wherever it is lower, the vacancy costs less by as much.", "Only the neutral defect was calculated, though in a crystal with a gap a charged one may cost less."], "structure": {"cell": {"a": 5.367, "c": 10.745}, "sites": [["Be", "2a", 0, 0, 0], ["Be", "2c", 0, 0.5, 0.25], ["Ge", "2b", 0, 0, 0.5], ["Si", "2d", 0, 0.5, 0.75], ["As", "8g", 0.2274, 0.2441, 0.1273]], "relaxed_in": "r²SCAN", "starting_structure": "a calculated one from the Open Quantum Materials Database"}, "values": {"formation_energy_with_its_atom_put_in_its_element_eV": 3.05, "the_same_with_no_atom_moved_eV": 3.65, "element_as": "black As (space group Cmce, not its usual form)", "change_of_net_moment_muB": 1.0}, "ground_state": {"method": "r²SCAN", "program": "dft", "energy_above_hull_meV_per_atom": 0, "magnetic_order": "none"}, "notes_on_the_results": {"notes": ["Relaxing moves the nearest atoms: 2 Be by 0.34 Å outwards; 1 Si by 0.17 Å inwards; 1 Ge by 0.41 Å inwards. The only distance that shortens by 0.4 Å or more, to under 3.6 Å, is Ge–Si, from 3.80 to 3.31 Å.", "The crystal's gap in r²SCAN is 0.87 eV, and the vacancy leaves 1.0 electrons in it, about 0.2 eV above the valence band.", "A learned potential (PET-OMat) gave DFT its first guess, and found no other low minimum by pushing the atoms around this vacancy. From the undistorted crystal, DFT reached the same energy.", "The remaining notes are on the crystal's structure and ground state.", "At its size, the gap in r²SCAN is typically 20 to 40% too narrow, by our tests, and can be under half the real one."]}, "run_times": {"this_property": ["The learned potential PET-OMat, relaxations of a supercell with a vacancy (63 atoms, 1 defect position): 39 s on 16 vCPUs (AMD EPYC).", "r²SCAN relaxation in a fixed cell, 5 runs (16 k-points): from 50 s (64 atoms, 4 steps) to 2.2 min (63 atoms, spin-polarised, 6 steps) on 16 vCPUs (AMD EPYC), summing to 6.9 min.", "r²SCAN single point, 6 runs (63 atoms, spin-polarised): from 72 s (16 k-points) to 81 s (32 k-points) on 16 vCPUs (AMD EPYC), summing to 7.4 min.", "r²SCAN single point, 2 runs (8 atoms): 8 s (128 k-points) and 11 s (256 k-points) on 4 vCPUs (AMD EPYC).", "Together these used 4.0 vCPU-hours.", "Its runs, timed or not, include those on the perfect crystal, but not any shared ones behind its element's energy."]}}